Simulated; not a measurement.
{"title": "On β-ZrF₄(-111), Hacac hands one acac to one Zr atom, and leaves with one of the surface's halogen atoms", "sort": "barrier of a ligand exchange", "process": "A model of a step in thermal atomic layer etching. Materials and reagents are varied systematically, so this pair needn't be a known or workable etch.", "equation": "F* + Hacac → acac* + HF", "notation": "A star marks what is bound to the surface. Each gas is the one written molecule, though some would condense or form dimers, as those of Al and Ga do strongly. acac is acetylacetonate.", "surface": "β-ZrF₄(-111). The reacting atom is one of the top Zr atoms, chosen for its low coordination. It starts with 6 F as neighbours, of which 1 F is terminal. Only paths that hand the ligand to that atom were searched.", "series": [{"series": "On fluorides and fluorinated surfaces, Hacac hands one acac to a metal atom, and leaves with one of the surface's halogen atoms", "what_changes": "the surface", "here": "β-ZrF₄(-111)"}, {"series": "On surfaces of ZrF₄, Hacac hands one acac to a metal atom, and leaves with one of the surface's halogen atoms", "what_changes": "the face or the site", "here": "β-ZrF₄(-111)"}, {"series": "On β-ZrF₄(-111), HL hands one L to one Zr atom, and leaves with one of the surface's halogen atoms", "what_changes": "the ligand L", "here": "acac"}], "method": {"slab": "The slab was cut from the crystal, at r²SCAN+rVV10's lattice, as a stoichiometric and nonpolar one whose ending the learned potential PET-MAD chose. Both its sides were relaxed in r²SCAN+rVV10 before its lowest atoms were held. For this record DFT relaxed all but the 40 held atoms of the slab's 135 (Zr₂₇F₁₀₈), in a periodic cell of 12.59 by 15.35 Å at 112° (1.80 nm²) that is 25 Å high.", "dft": "Plane-wave PAW DFT in our DFT code, with a cutoff of 570 eV (around which the plane waves fade out), the Γ point alone, Gaussian smearing of 0.02 eV and a dipole correction. Each gas is one molecule in a box, at the same cutoff. Structures were converged on r²SCAN+rVV10's own forces, to 0.03 eV/Å unless a doubt says otherwise, by our optimiser, in which a learned potential only chooses the next point. Each energy is then a single point with a search for lower electronic states, magnetic ones included. The values in HSE06-D3(BJ), rev-vdW-DF2, RPBE and ωB97M-V are such single points on r²SCAN+rVV10's structures, and not those methods' own minima or saddles. RPBE has no dispersion term, so can put a state that dispersion binds, as it does a large adsorbed molecule, far too high. VASP 6.6.1 repeated r²SCAN+rVV10's single points, with its own PAW datasets and a cutoff of 600 eV.", "search": "Paths were searched with the potential PET-MAD (PET-MAD-S 1.6, learned from r²SCAN without spin), with D3(BJ) added. From 30 choices of reacting atoms it relaxed 224 poses with the bonds half made, tried to climb from 44 of them to saddles, and drove the bonds from 20 other starts, and found 9 paths, repeats included. The choices were of these sorts: H goes to a terminal F of the same Zr atom; H goes to a terminal F that isn't bonded to that Zr atom; H goes to a bridging F of the same Zr atom. 2 of the lowest paths were then tried in DFT. The record gives one that runs downhill from the gas if there is one, and otherwise the lowest, preferring those without side reactions. Each saddle has a negative curvature in DFT, and was followed down on both sides. A lower path, or another reaction altogether, may exist. Any barrier between the gas and the path's start wasn't searched for in DFT. Where a path's products lie above its saddle, it was ranked mostly by their energy in the potential. The potential also searched for deeper bound states, from about 30 starts in which the ligand had already passed. By the potential, none was deep enough for its rise to the products to exceed the path's largest.", "zero_point_terms": "They are harmonic, from the vibrations of 12 atoms at and around the reacting bonds, with all the others held. None is given for a value whose free molecule isn't wholly among those atoms.", "warnings": "The optimiser's points go through the program's interface for dynamics, which can warn of a trajectory's energy whenever the search jumps to an unrelated structure. A real change of electronic state at a given structure shows against its single point, and is then listed as a doubt."}, "known_errors": ["This sort missed our check against the temperatures at which chlorosilanes begin to exchange Cl for F on fluoride powders, which tests only an order. Over 14 cases, the path's highest point over the free reagent in r²SCAN+rVV10 put 16 of 22 like pairs (73%) in the measured order, where the mark was 75% and chance gives 50%. No other reagent or sort of surface was tested. Si(CH₃)₄, which doesn't react, lay above SiCl₄ on 5 of the 5 fluorides that have both values, where the mark was 5 of 6. No single step's measured barrier was found.", "A search with twice the effort and another seed led DFT to a highest saddle or a product over 0.1 eV lower in 8 of 28 repeated cases (by up to 1.19 eV), and to another sort of outcome in 3. On bare oxides alone, it found a lower one in 4 of 7. A finer k-mesh changed 14 cases' energies by 0.003 eV on average (0.4% of their mean size), and by at most 0.01.", "Molecules and crystals passed our check of the changes between like cases, against measured or tabulated enthalpies, which include the vibrations that these energies lack. r²SCAN+rVV10's mean errors, with their shares of the enthalpies' mean size, were 0.17 eV (5%) for 19 sublimations of halides, 0.10 eV (9%) for 13 gaseous dimers and adducts, 0.31 eV (33%) for 9 gas reactions that each exchange two to four F for Cl (half of it from InF₃ alone) and 0.33 eV (35%) for 4 reactions that form gaseous acetylacetonates. In the first two groups its values mostly lie above the enthalpies. On r²SCAN+rVV10's structures the four shares were 4, 8, 50 and 52% in HSE06-D3(BJ); 11, 10, 39 and 46% in rev-vdW-DF2; 43, 42, 41 and 53% in RPBE; 4, 5, 35 and 24% in ωB97M-V.", "Energies are electronic ones, extrapolated to no smearing, with no zero-point, thermal or entropy terms and no spin–orbit coupling. They hold for this slab and coverage, and the slab's size wasn't varied for this case."], "doubts": ["Some of these results are doubtful; see the notes after them."], "reacting_bonds": {"site_and_mechanism": "H goes to a terminal F of the same Zr atom", "bonds_to_form": ["O137–Zr17", "H136–F112"], "bonds_to_break": ["H136–O143"], "bonds_free_to_break_or_stay": ["F112–Zr17"]}, "outcome": "One saddle was found on the path. The step's largest rise is from the adsorbed complex to the products apart.", "values": [{"quantity": "barrier", "definition": "The energy of the saddle less that of the adsorbed complex. The path itself starts 0.41 eV above the latter, and no barrier between those two was calculated.", "eV": {"r²SCAN+rVV10": 0.98, "HSE06-D3(BJ)": 1.06, "rev-vdW-DF2": 0.99, "RPBE": 1.07, "ωB97M-V": 1.07, "r²SCAN+rVV10 in VASP": 0.98}, "agreement": "The slab's 4 methods with dispersion span 0.09 eV, or 9% of r²SCAN+rVV10's value.", "zero_point_term_to_add_eV": {"r²SCAN+rVV10": -0.12}}, {"quantity": "saddle's energy from the gas", "definition": "The energy of the saddle less that of the reactants apart. It's negative where the saddle lies below the gas's level.", "eV": {"r²SCAN+rVV10": -0.59, "HSE06-D3(BJ)": -0.4, "rev-vdW-DF2": -0.3, "RPBE": 0.95, "ωB97M-V": -0.54, "r²SCAN+rVV10 in VASP": -0.59}, "agreement": "The slab's 4 methods with dispersion agree on the sign, and span 0.29 eV, or 49% of r²SCAN+rVV10's value. RPBE, without dispersion, has the opposite sign to r²SCAN+rVV10."}, {"quantity": "reverse barrier", "definition": "The energy of the saddle less that of the path's end.", "eV": {"r²SCAN+rVV10": 0.06, "HSE06-D3(BJ)": 0.09, "rev-vdW-DF2": 0.05, "RPBE": 0.09, "ωB97M-V": 0.12, "r²SCAN+rVV10 in VASP": 0.06}, "agreement": "The slab's 4 methods with dispersion span 0.07 eV.", "zero_point_term_to_add_eV": {"r²SCAN+rVV10": -0.08}}, {"quantity": "largest rise", "definition": "Each method's own largest rise from one state to a later one, between the reactants and the products, among the states that it calculated. In r²SCAN+rVV10 it's from the adsorbed complex to the products apart.", "eV": {"r²SCAN+rVV10": 1.17, "HSE06-D3(BJ)": 1.06, "rev-vdW-DF2": 1.04, "RPBE": 1.07, "ωB97M-V": 1.13, "r²SCAN+rVV10 in VASP": 1.17}, "agreement": "The slab's 4 methods with dispersion span 0.13 eV, or 11% of r²SCAN+rVV10's value.", "zero_point_term_to_add_eV": {"r²SCAN+rVV10": -0.12}}, {"quantity": "adsorption energy", "definition": "The energy of the adsorbed complex less that of the reactants apart. It's negative where the gas binds, before it reacts. Only places near the reacting sites were searched.", "eV": {"r²SCAN+rVV10": -1.57, "HSE06-D3(BJ)": -1.46, "rev-vdW-DF2": -1.29, "RPBE": -0.13, "ωB97M-V": -1.61, "r²SCAN+rVV10 in VASP": -1.56}, "agreement": "The slab's 4 methods with dispersion agree on the sign, and span 0.32 eV, or 20% of r²SCAN+rVV10's value. RPBE, without dispersion, has the same sign as r²SCAN+rVV10."}, {"quantity": "reaction energy", "definition": "The energy of the products apart less that of the reactants apart. It's negative where the step releases energy. The surface after was relaxed from this path's end, and may not be in its lowest form.", "eV": {"r²SCAN+rVV10": -0.4, "HSE06-D3(BJ)": -0.42, "rev-vdW-DF2": -0.25, "RPBE": 0.27, "ωB97M-V": -0.48, "r²SCAN+rVV10 in VASP": -0.39}, "agreement": "The slab's 4 methods with dispersion agree on the sign, and span 0.23 eV, or 58% of r²SCAN+rVV10's value. RPBE, without dispersion, has the opposite sign to r²SCAN+rVV10."}, {"quantity": "reaction energy before anything leaves", "definition": "The energy of the path's end less that of the reactants apart.", "eV": {"r²SCAN+rVV10": -0.65, "HSE06-D3(BJ)": -0.48, "rev-vdW-DF2": -0.35, "RPBE": 0.86, "ωB97M-V": -0.66, "r²SCAN+rVV10 in VASP": -0.65}, "agreement": "The slab's 4 methods with dispersion agree on the sign, and span 0.31 eV, or 48% of r²SCAN+rVV10's value. RPBE, without dispersion, has the opposite sign to r²SCAN+rVV10."}, {"quantity": "desorption energy of what leaves", "definition": "The energy of the products apart less that of the path's end. It includes the surface's relaxation afterwards, and no barrier to it was searched for.", "eV": {"r²SCAN+rVV10": 0.25, "HSE06-D3(BJ)": 0.06, "rev-vdW-DF2": 0.1, "RPBE": -0.59, "ωB97M-V": 0.18, "r²SCAN+rVV10 in VASP": 0.26}, "agreement": "The slab's 4 methods with dispersion agree on the sign, and span 0.19 eV, or 76% of r²SCAN+rVV10's value. RPBE, without dispersion, has the opposite sign to r²SCAN+rVV10.", "zero_point_term_to_add_eV": {"r²SCAN+rVV10": -0.08}}], "rate_constants": {"about": "log₁₀ of rates in s⁻¹ over one saddle at one site, by harmonic transition-state theory. Each takes its method's energies, and r²SCAN+rVV10's quantum vibrations of the atoms that the zero-point terms cover, with those under 50 cm⁻¹ raised to that. The spread is that of the methods with dispersion. It isn't the whole error, since tunnelling, other paths, anharmonic motion and the other atoms' entropy are left out. None is given where a barrier is too low for the theory, or from a molecule that the method binds by under 3kT. They haven't been checked against measurements, and aren't rates of growth or etching.", "tables": [{"of": "From the adsorbed complex over the saddle. The molecule can desorb instead, so this doesn't rank gases by how readily they react. The products lie above this saddle, so the whole step can be far slower.", "rates": [{"celsius": 150, "log10_per_second": {"r²SCAN+rVV10": 1.8, "HSE06-D3(BJ)": 0.8, "rev-vdW-DF2": 1.6, "RPBE": 0.6, "ωB97M-V": 0.6}, "spread_in_decades": 1.2}, {"celsius": 250, "log10_per_second": {"r²SCAN+rVV10": 3.7, "HSE06-D3(BJ)": 2.9, "rev-vdW-DF2": 3.6, "RPBE": null, "ωB97M-V": 2.8}, "spread_in_decades": 0.9}, {"celsius": 350, "log10_per_second": {"r²SCAN+rVV10": 5.1, "HSE06-D3(BJ)": 4.4, "rev-vdW-DF2": 5.0, "RPBE": null, "ωB97M-V": 4.3}, "spread_in_decades": 0.8}]}]}, "states": {"about": "All of these are r²SCAN+rVV10's, unless a key names another method. An atom's number is its place in the cell, and a bonded neighbour is any atom within about 1.3 times the sum of the covalent radii, which at a saddle can be a mere contact. Energies count from the surface before the step, with any arriving gas far away. An imaginary wavenumber is from DFT's curvature along a direction that the optimiser's model gave, so its size is a lower limit. Stiff vibrations are the harmonic ones above 1300 cm⁻¹, of the atoms around the reacting bonds alone. A slab's gap and edges are those of the whole thin slab at its k-points, surface states and underside included, so they aren't the material's own. Where a molecule has no bound empty level, its LUMO is a state of its box. The dipole is the whole cell's, and is positive where its positive end is on top.", "in_order": [{"state": "the surface before the step", "is": "a minimum", "lengths_Å": {"F112–Zr17": 1.88}, "bonded_neighbours_Å": {"Zr17": "F112 1.88, F49 1.99, F70 2.06, F61 2.09, F73 2.10, F77 2.11", "F112": "Zr17 1.88"}, "bader_charges_e": {"Zr17": 2.89, "F112": -0.66}, "gap_eV": {"r²SCAN+rVV10": 5.53, "HSE06-D3(BJ)": 7.02}, "band_edges_from_the_vacuum_eV": {"r²SCAN+rVV10": {"highest_filled": -10.1, "lowest_empty": -4.57}, "HSE06-D3(BJ)": {"highest_filled": -11.23, "lowest_empty": -4.21}}, "dipole_e_Å": 0.5}, {"state": "the arriving gas", "is": "a molecule of C₅H₈O₂", "lengths_Å": {"H136–O143": 1.03}, "stiff_vibrations_per_cm": [1336, 1555, 1634, 2609], "bonded_neighbours_Å": {"H136": "O143 1.03", "O137": "C138 1.25", "O143": "H136 1.03, C141 1.31"}, "bader_charges_e": {"H136": 0.64, "O137": -1.2, "O143": -1.2}, "homo_lumo_gap_eV": {"r²SCAN+rVV10": 4.08, "HSE06-D3(BJ)": 4.96}}, {"state": "the adsorbed complex", "is": "a minimum off the path, the lowest that was found with the gas whole, which may lie at another site", "energy_eV": -1.57, "lengths_Å": {"H136–O143": 0.99, "O137–Zr14": 2.16, "C138–Zr14": 3.28}, "stiff_vibrations_per_cm": [1342, 1468, 1501, 3263], "bonded_neighbours_Å": {"Zr14": "F63 1.99, F117 2.07, F107 2.08, F86 2.15, F70 2.23, F100 2.25, F72 2.25, O137 2.16", "H136": "O143 0.99", "O137": "C138 1.28, Zr14 2.16", "C138": "O137 1.28, C140 1.40, C139 1.48", "O143": "H136 0.99, C141 1.31"}, "bader_charges_e": {"Zr14": 2.91, "H136": 0.65, "O137": -1.25, "C138": 0.79, "O143": -1.18, "sum over the atoms from the gas": 0.16}, "gap_eV": {"r²SCAN+rVV10": 3.71, "HSE06-D3(BJ)": 4.61}, "dipole_e_Å": 1.57, "other_bonds_since_the_reactants": "Zr14–O137 formed"}, {"state": "the path's start", "is": "a minimum", "energy_eV": -1.15, "lengths_Å": {"O137–Zr17": 2.2, "H136–F112": 3.34, "H136–O143": 0.98, "F112–Zr17": 1.89}}, {"state": "the saddle", "is": "a saddle", "energy_eV": -0.59, "lengths_Å": {"O137–Zr17": 2.13, "H136–F112": 1.12, "H136–O143": 1.24, "F112–Zr17": 2.16}, "angles_deg": {"F112–Zr17–O137": 77, "O143–H136–F112": 147, "Zr17–F112–H136": 82}, "imaginary_wavenumber_per_cm": 396, "stiff_vibrations_per_cm": [1382, 1529, 1687], "bonded_neighbours_Å": {"Zr17": "F70 2.08, F49 2.08, F77 2.11, F61 2.13, F112 2.16, F73 2.18, O137 2.13, O143 2.36, H136 2.29", "F112": "H136 1.12, Zr17 2.16", "H136": "F112 1.12, O143 1.24, Zr17 2.29", "O137": "C138 1.27, Zr17 2.13", "O143": "H136 1.24, C141 1.32, Zr17 2.36"}, "bader_charges_e": {"Zr17": 2.89, "F112": -0.72, "H136": 0.69, "O137": -1.23, "O143": -1.24}, "gap_eV": {"r²SCAN+rVV10": 3.61, "HSE06-D3(BJ)": 4.47}, "dipole_e_Å": 1.44}, {"state": "the path's end", "is": "a minimum", "energy_eV": -0.65, "lengths_Å": {"O137–Zr17": 2.09, "H136–F112": 0.96, "H136–O143": 1.67, "F112–Zr17": 2.33}, "stiff_vibrations_per_cm": [1341, 1512, 3353], "bonded_neighbours_Å": {"Zr17": "F70 2.07, F49 2.09, F77 2.12, F61 2.13, F73 2.23, F112 2.33, O137 2.09, O143 2.23", "F112": "H136 0.96, Zr17 2.33", "H136": "F112 0.96", "O137": "C138 1.28, Zr17 2.09", "O143": "C141 1.29, Zr17 2.23"}, "bader_charges_e": {"Zr17": 2.88, "F112": -0.74, "H136": 0.75, "O137": -1.22, "O143": -1.24}, "gap_eV": {"r²SCAN+rVV10": 3.45, "HSE06-D3(BJ)": 4.33}, "dipole_e_Å": 1.52, "other_bonds_since_the_reactants": "Zr17–O143 formed"}, {"state": "the surface after the step", "is": "a minimum", "lengths_Å": {"O137–Zr17": 2.07}, "stiff_vibrations_per_cm": [1349, 1539], "bonded_neighbours_Å": {"Zr17": "F49 2.05, F70 2.11, F77 2.12, F61 2.14, F73 2.16, O137 2.07, O143 2.08", "O137": "C138 1.29, Zr17 2.07", "O143": "C141 1.28, Zr17 2.08"}, "bader_charges_e": {"Zr17": 2.86, "O137": -1.22, "O143": -1.22}, "gap_eV": {"r²SCAN+rVV10": 3.62, "HSE06-D3(BJ)": 4.5}, "band_edges_from_the_vacuum_eV": {"r²SCAN+rVV10": {"highest_filled": -6.93, "lowest_empty": -3.31}, "HSE06-D3(BJ)": {"highest_filled": -7.43, "lowest_empty": -2.93}}, "dipole_e_Å": 1.78, "other_bonds_since_the_reactants": "Zr17–O143 formed"}, {"state": "the leaving gas", "is": "a molecule of HF", "lengths_Å": {"H136–F112": 0.92}, "stiff_vibrations_per_cm": [4093], "bonded_neighbours_Å": {"F112": "H136 0.92", "H136": "F112 0.92"}, "bader_charges_e": {"F112": -0.72, "H136": 0.72}, "homo_lumo_gap_eV": {"r²SCAN+rVV10": 9.74, "HSE06-D3(BJ)": 10.74}}]}, "structures": {"about": "Positions in Å of the reacting groups and the atoms that hold them, with the vacuum along +z. The minima and saddles are r²SCAN+rVV10's. The slab is periodic in its plane, so two bonded atoms may be printed a cell apart.", "the path's start": "Zr17 1.08 2.69 14.89; F49 -0.53 1.43 14.64; F61 -0.05 4.42 14.29; F70 2.37 1.03 14.28; F73 2.68 4.02 14.48; F77 0.84 2.70 12.75; F112 0.18 3.23 16.47; H136 1.83 0.36 16.94; O137 2.38 2.02 16.53; C138 3.61 1.92 16.87; C139 4.48 3.12 16.82; C140 4.16 0.69 17.28; C141 3.42 -0.47 17.46; C142 4.02 -1.74 17.93; O143 2.13 -0.52 17.25; H144 4.89 3.20 15.81; H145 5.32 3.04 17.51; H146 3.90 4.02 17.04; H147 5.21 0.66 17.53; H148 3.51 -2.06 18.84; H149 5.08 -1.64 18.10; H150 3.83 -2.51 17.18", "the saddle": "Zr17 1.08 2.64 14.87; F49 -0.67 1.56 14.57; F61 -0.11 4.36 14.47; F70 2.35 1.10 14.31; F73 2.55 4.10 14.16; F77 0.81 2.68 12.78; F112 0.03 3.06 16.71; H136 0.34 2.01 16.94; O137 2.65 2.89 16.29; C138 3.41 2.13 16.97; C139 4.71 2.71 17.40; C140 3.07 0.80 17.28; C141 1.81 0.28 17.08; C142 1.45 -1.10 17.48; O143 0.84 0.96 16.51; H144 5.37 2.71 16.53; H145 5.19 2.13 18.19; H146 4.57 3.74 17.71; H147 3.80 0.18 17.79; H148 0.53 -1.09 18.08; H149 2.25 -1.60 18.02; H150 1.22 -1.66 16.57", "the path's end": "Zr17 1.06 2.62 14.89; F49 -0.73 1.58 14.57; F61 -0.10 4.36 14.49; F70 2.37 1.13 14.31; F73 2.59 4.06 14.15; F77 0.80 2.66 12.79; F112 -0.29 3.12 16.73; H136 -0.17 2.21 17.03; O137 2.50 2.99 16.36; C138 3.32 2.21 16.97; C139 4.60 2.83 17.40; C140 3.03 0.86 17.22; C141 1.75 0.35 17.01; C142 1.38 -1.01 17.49; O143 0.82 1.01 16.42; H144 5.22 2.95 16.50; H145 5.14 2.21 18.11; H146 4.42 3.82 17.80; H147 3.76 0.25 17.72; H148 0.41 -0.98 17.99; H149 2.13 -1.44 18.14; H150 1.26 -1.64 16.61"}, "notes_on_the_results": {"doubts": ["The path's start lies 0.41 eV above the adsorbed complex. No path up to it was converged, so a higher saddle may lie there.", "In the adsorbed complex, from which the barrier counts, the gas is bonded to Zr14 and not to the reacting site. It binds there by 1.57 eV in r²SCAN+rVV10, so much of that value may be its release, and not the reaction's own barrier."]}, "run_times": ["search for a molecule's low forms with the learned potential OrbMol-v2, 2 runs (2 to 15 atoms): 16 to 105 s each on 8 vCPUs (AMD EPYC).", "search for the step's paths with the learned potential PET-MAD and D3(BJ) (150 atoms): 8,633 s on 16 vCPUs (Intel Xeon).", "r²SCAN+rVV10 relaxation in our DFT code, with the learned potential PET-MAD choosing the steps, 10 runs (135 to 150 atoms): 39 to 386 s each on 16 vCPUs (AMD EPYC, Intel Xeon).", "r²SCAN+rVV10 single point in our DFT code, with a search for lower electronic states, 13 runs (135 to 150 atoms): 111 to 1,076 s each on 16 vCPUs (AMD EPYC, AMD EPYC 9755, Intel Xeon).", "r²SCAN+rVV10 relaxation of a molecule in our DFT code, with the learned potential PET-MAD choosing the steps, 3 runs (2 to 15 atoms): 15 to 49 s each on 8 vCPUs (AMD EPYC, Intel Xeon).", "r²SCAN+rVV10 single point of a molecule in our DFT code, with a search for lower electronic states, 5 runs (2 to 15 atoms): 14 to 52 s each on 8 vCPUs (AMD EPYC, Intel Xeon).", "r²SCAN+rVV10 search for saddles and their ends in our DFT code, with the learned potential PET-MAD choosing the steps (150 atoms): 2,920 s on 16 vCPUs (Intel Xeon).", "rev-vdW-DF2 single point of a molecule in our DFT code, with a search for lower electronic states, 4 runs (2 to 15 atoms): 14 to 31 s each on 8 vCPUs (AMD EPYC).", "RPBE single point of a molecule in our DFT code, with a search for lower electronic states, 4 runs (2 to 15 atoms): 8 to 18 s each on 8 vCPUs (AMD EPYC).", "HSE06-D3(BJ) single point of a molecule in our DFT code, with a search for lower electronic states, 3 runs (2 to 15 atoms): 13 to 35 s each on 8 vCPUs (AMD EPYC).", "ωB97M-V single point of a molecule in our DFT code, with a search for lower electronic states, 3 runs (2 to 15 atoms): 36 to 111 s each on 8 vCPUs (AMD EPYC).", "rev-vdW-DF2 single point in our DFT code, with a search for lower electronic states, 3 runs (135 to 148 atoms): 48 to 182 s each on 16 vCPUs (AMD EPYC, Intel Xeon).", "RPBE single point in our DFT code, with a search for lower electronic states, 3 runs (135 to 148 atoms): 39 to 97 s each on 16 vCPUs (AMD EPYC, Intel Xeon).", "HSE06-D3(BJ) single point in our DFT code, with a search for lower electronic states (135 atoms): 538 s on 16 vCPUs (AMD EPYC).", "ωB97M-V single point in our DFT code, with a search for lower electronic states (135 atoms): 1,716 s on 16 vCPUs (AMD EPYC).", "rev-vdW-DF2 single points on 4 structures in our DFT code, with a search for lower electronic states (150 atoms): 322 s on 16 vCPUs (AMD EPYC).", "RPBE single points on 4 structures in our DFT code, with a search for lower electronic states (150 atoms): 258 s on 16 vCPUs (AMD EPYC).", "HSE06-D3(BJ) single points on 4 structures in our DFT code, with a search for lower electronic states (150 atoms): 2,195 s on 16 vCPUs (AMD EPYC).", "a run of our DFT code that needed more memory (148 atoms): 769 s on 16 vCPUs (AMD EPYC).", "ωB97M-V single points on 4 structures in our DFT code, with a search for lower electronic states (150 atoms): 5,273 s on 32 vCPUs (Intel Xeon).", "r²SCAN+rVV10 force constants by finite differences in our DFT code, 5 runs (135 to 150 atoms): 656 to 2,431 s each on 16 vCPUs (AMD EPYC, AMD EPYC 9755, Intel Xeon).", "r²SCAN+rVV10 force constants by finite differences in our DFT code, 2 runs (2 to 15 atoms): 41 to 205 s each on 8 vCPUs (AMD EPYC).", "search for bound states with the learned potential PET-MAD and D3(BJ) (150 atoms): 467 s on 16 vCPUs (AMD EPYC).", "HSE06-D3(BJ) single point in our DFT code, with a search for lower electronic states, 2 runs (135 to 148 atoms): 21 s each on one H200.", "ωB97M-V single point in our DFT code, with a search for lower electronic states (135 atoms): 58 s on one H100.", "search for low forms with the learned potential PET-MAD and D3(BJ) (148 atoms): 1,600 s on 16 vCPUs (Intel Xeon).", "ωB97M-V single point in our DFT code, with a search for lower electronic states (148 atoms): 66 s on one H200.", "r²SCAN+rVV10 relaxation of a molecule in our DFT code, with the learned potential OrbMol-v2 choosing the steps, 2 runs (2 to 15 atoms): 12 to 28 s each on 16 vCPUs (AMD EPYC).", "HSE06-D3(BJ) single point of a molecule in our DFT code, with a search for lower electronic states (15 atoms): 13 s on one H200.", "ωB97M-V single point of a molecule in our DFT code, with a search for lower electronic states (15 atoms): 21 s on one H200."]}